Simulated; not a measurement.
{"formula": "LaNbVO6", "space_group": "C2", "property": "magnetic ground state among collinear orders", "method": {"name": "r²SCAN+U (U = 1 eV on V)", "program": "dft", "known_error": "On oxides and halides with a U in our tests, it told rightly whether a magnet has a net moment or is an antiferromagnet in 158 of 184, missed measured ordered moments by 0.3 μB on average, and gave an order to 10 of 11 that really have none. Its competing phases and elements may have used one too. Put on one zero, their energies agreed within 0.13 meV per atom in nine of ten, but about one magnetic run in fifty ended in another state."}, "notes": ["The moments are spins alone, and a site's is that within a sphere whose radius is about 0.4 of its atom's shortest bond.", "A label such as O3 counts that element's sites, in the structure's order.", "A U can give moments to a compound with one d electron that really has none, as it does the metal SrVO₃, and VO₂, whose ions really pair."], "caution": "Some of these results are doubtful; see the notes after them.", "values": {"magnetic_order": "ferromagnetic", "kind_of_order_is_decided_in_this_method": false, "net_moment_μB_per_formula_unit": 1.0, "magnetisation_T": 0.097, "site_moments_μB": {"V": 0.79, "O3": -0.03}, "list_of_orders": [{"order": "parallel spins", "energy_meV_per_magnetic_atom": 0}, {"order": "spins opposed in none of the V–V pairs at 5.11 Å, all at 5.19 Å and none at 5.21 Å", "energy_meV_per_magnetic_atom": 0.3}, {"order": "spins opposed in all of the V–V pairs at 5.11 Å, none at 5.19 Å and half at 5.21 Å", "energy_meV_per_magnetic_atom": 0.5}, {"order": "spins opposed in all of the V–V pairs at 5.11 Å, half at 5.19 Å and half at 5.21 Å", "energy_meV_per_magnetic_atom": 0.8}]}, "structure": {"cell": {"a": 5.113, "b": 9.087, "c": 5.185, "beta": 91.37}, "sites": [["La", "2a", 0, 0, 0], ["Nb", "2b", 0, 0.6605, 0.5], ["V", "2b", 0, 0.3352, 0.5], ["O", "4c", 0.125, 0.4973, 0.2874], ["O", "4c", 0.1817, 0.1861, 0.2864], ["O", "4c", 0.1961, 0.8142, 0.2968]], "relaxed_in": "r²SCAN+U (U = 1 eV on V)", "starting_structure": "a calculated one from the Alexandria database"}, "ground_state": {"method": "r²SCAN+U", "program": "dft", "energy_above_hull_meV_per_atom": 61}, "notes_on_the_results": {"notes": ["By their coarse meshes of k-points, the list's energies can be several meV off.", "The lowest orders that were compared lie within 1 meV per magnetic atom of each other, so in this method the crystal would order only below about 10 K, if at all, unless other pairs of spins couple more strongly.", "The magnetic order is undecided, since the lowest states are too close to rank with confidence. One of them has opposed spins and no net moment, and the values are for another.", "This is the lowest state found from eight collinear starts. The list's distances and energies, per V, are from rougher runs with fewer k-points, on the structure relaxed from parallel spins. With the full k-points, and relaxed only where that promised a gain, the best other state lies 0.3 meV per V higher. The gap depends on the order: in r²SCAN+U and on the same k-points, another state, with opposed spins and no net moment, has a gap that is 0.07 eV wider. The list leaves out further states, from +0.8 up.", "The electrons with a U may settle in several states, and this is the lowest that a search found in this cell."]}}